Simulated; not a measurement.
{"formula": "PtAg6Au5", "space_group": "Immm", "property": "optical response and colour of a metal", "method": {"name": "r²SCAN", "program": "dft", "known_error": "In our tests on 21 metals, its reflectance near 633 nm missed the measured one by 4 percentage points in the median, but by 19 to 28 in copper, TiN and AuAl₂, and in an earlier test by 38 in VN."}, "notes": ["The spectrum is that of independent particles, without local fields or spin–orbit coupling. The free electrons' damping isn't calculated, but taken as 0.1 eV. The transitions between bands are smeared by 0.1 eV, and their lifetimes, which would smooth peaks and dips, are left out.", "A reflectance is a flat surface's at normal incidence, and the colour is that of its mirror reflection in daylight. They and ε are means over polarisations. The film is free-standing and has that mean ε, and the sunlight is AM1.5G. The sphere is far smaller than the wavelength, and a value for a range is a mean over photon energy.", "r²SCAN puts the filled d bands of Ag and Au too high, so any transitions from them begin too low, in a true metal by some tenths of an eV.", "The lowest plasmon is taken as the first energy at which ε₁ rises through zero with an ε₂ under 2, or under 5 if that zero is sharp."], "values": {"unscreened_plasma_energy_of_free_electrons_eV": 7.11, "least_unscreened_plasma_energy_over_polarisations_eV": 6.9, "polarisation_of_plasmon_and_onset": "none, as they are those of the mean ε", "lowest_plasmon_eV": null, "interband_onset_eV": null, "reflectance_percent": {"450 nm": 50, "550 nm": 66, "633 nm": 75, "650 nm": 76}, "permittivity_at_633_nm": {"ε1": -12, "ε2": 8.1}, "interband_ε2": {"0.5 eV": 45, "0.75 eV": 43, "1 eV": 24, "1.25 eV": 12, "1.5 eV": 8.5, "2 eV": 7.4, "3 eV": 7.8, "5 eV": 4.5}, "plasmonic_quality_−ε1/ε2_at_633_nm": 1.5, "colour_CIELAB": {"L*": 85, "a*": 1, "b*": 15, "C*": 15}, "sunlight_absorbed_by_an_opaque_piece_percent": 24, "daylight_through_a_10_nm_film_percent": 42, "width_of_hyperbolic_range_eV": 0.0, "absorption_of_a_small_sphere_in_water_um2_per_um3": {"400 to 700 nm": 29, "700 to 1350 nm": 2.4}, "mean_interband_ε2_from_800_to_2500_nm": 26}, "structure": {"cell": {"a": 4.06, "b": 8.333, "c": 12.135}, "sites": [["Pt", "2a", 0, 0, 0], ["Ag", "4h", 0, 0.2523, 0.5], ["Ag", "8l", 0, 0.2486, 0.1657], ["Au", "2d", 0.5, 0, 0.5], ["Au", "4i", 0, 0, 0.3329], ["Au", "4j", 0.5, 0, 0.1645]], "relaxed_in": "r²SCAN", "starting_structure": "a calculated one from the Alexandria database"}, "ground_state": {"method": "r²SCAN", "program": "dft", "energy_above_hull_meV_per_atom": 5, "magnetic_order": "none"}, "notes_on_the_results": {"notes": ["The free electrons' plasma energy is 7.11 eV (6.9 along a, 7.0 along b and 7.5 along c). The mean ε₁ first rises through zero at 6.20 eV, but with an ε₂ of 3.3 that is too damped to count as a plasmon. With such a loss a zero counts only if its width is under a fifth of its energy, and this one's width is more than that energy. The mean ε has no plasmon up to 24 eV.", "The mean ε₂ of the transitions between bands is already over 1 at 0.3 eV, the lowest energy that is looked at, so no onset is given.", "At 633 nm, depending on the polarisation, it reflects 79% along a, 71% along b and 75% along c, a contrast of 8 points.", "The absorption of a small sphere of it in water has no strong, clear peak between 0.5 and 5 eV, but rises to 84 μm² per μm³ by 5 eV. The sphere's plasmon needs ε₁ near −3.5 and a small ε₂.", "From 5.99 eV to 6.31 eV, ε₁ is negative for one polarisation and positive for another. But to count as hyperbolic it has to be larger in size than ε₂ in both, and no such range is 0.05 eV wide. Within that stretch it comes nearest at 6.15 eV, where ε is −0.16 + 3.3i along a, 0.17 + 3.4i along b and −0.14 + 3.3i along c."]}, "run_times": {"this_property": ["r²SCAN single point with independent-particle optics (12 atoms, 288 k-points, 72-point k-mesh for the optics, 182 bands, k·p interpolation between the k-points): 2.8 min on 4 vCPUs (AMD EPYC)."]}}